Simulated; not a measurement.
{"formula": "BaLaMnH6", "space_group": "F-43m", "property": "relaxed structure and formation energy", "method": {"name": "r²SCAN", "program": "dft", "known_error": "On compounds other than oxides and halides in our tests, it missed measured formation enthalpies by 0.06 eV per atom and volumes by 1.6% on average. Its competing phases and elements may have used any of our builds. Put on one zero, their energies agreed within 0.13 meV per atom in nine of ten, but about one magnetic run in fifty ended in another state."}, "notes": ["A learned potential took the relaxation's first steps, and DFT finished it. No distortion of lower symmetry was looked for, except any that an order of spins or orbitals brings, so the crystal may be unstable against one.", "The hull is built from a list of measured and predicted phases of these elements, in the same method. Most of those were relaxed by a learned potential and then loosely by DFT, which in a few left the potential's cell as it was.", "In our tests the cohesive energies of 22 transition metals missed by 0.4 eV per atom on average, and a compound carries its elements' errors in proportion.", "The formation energy leaves out zero-point energy, which matters with so much hydrogen.", "Our list of phases has no other structure of this formula, so none was compared."], "structure": {"cell": {"a": 7.58}, "sites": [["Ba", "4a", 0, 0, 0], ["La", "4b", 0.5, 0.5, 0.5], ["Mn", "4c", 0.25, 0.25, 0.25], ["H", "24g", 0.0266, 0.25, 0.25]], "relaxed_in": "r²SCAN", "before_relaxation": {"source": "a calculated one, made by putting other elements into a structure from the Materials Project or the Crystallography Open Database and relaxing it with the learned potential PET-OMat", "space_group": "F-43m", "cell": {"a": 7.598}, "sites": [["Ba", "4a", 0, 0, 0], ["La", "4b", 0.5, 0.5, 0.5], ["Mn", "4c", 0.25, 0.25, 0.25], ["H", "24g", 0.0285, 0.25, 0.25]]}}, "values": {"formation_energy_eV_per_atom": -0.498, "energy_above_hull_meV_per_atom": 48, "cohesive_energy_eV_per_atom": 3.08, "band_gap_eV": 0.85, "gap_is_direct": false, "least_direct_gap_eV": 1.23, "density_g_per_cm3": 5.14, "volume_Å3_per_atom": 12.1, "magnetic_order": "none", "dimensions_of_bonding": 3, "is_polar": false, "nearest_neighbours_Å": {"Mn–H": 1.69, "Ba–H": 2.69, "La–H": 2.69}, "neighbours": {"Ba": "12 H at 2.69 Å [BaH₁₂ cuboctahedron]", "La": "12 H at 2.69 Å and 4 Mn at 3.28 Å [LaH₁₂ cuboctahedron]", "Mn": "6 H at 1.69 Å, 4 La at 3.28 Å and 4 Ba at 3.28 Å [MnH₆ octahedron]", "H": "1 Mn at 1.69 Å, 2 Ba at 2.69 Å and 2 La at 2.69 Å"}, "shortest_distances_of_other_pairs_Å": {"Ba–La": 3.79}, "lowest_mixture_of_other_formulas": [{"formula": "LaH3", "space_group": "P6_3cm", "share_of_atoms": 0.444, "formation_energy_eV_per_atom": -0.683, "structure_is_by_analogy": true}, {"formula": "BaH2", "space_group": "Pnma", "share_of_atoms": 0.25, "formation_energy_eV_per_atom": -0.637, "structure_is_from": "the Materials Project"}, {"formula": "BaMn2H6", "space_group": "P6/mmm", "share_of_atoms": 0.25, "formation_energy_eV_per_atom": -0.335, "structure_is_by_analogy": true}, {"formula": "Mn", "share_of_atoms": 0.056}], "energy_above_that_mixture_meV_per_atom": 48}, "notes_on_the_results": {"notes": ["Through its 12 H, Ba shares faces with 6 La and 4 Mn, and corners with 12 Ba. Through its 12 H, La shares faces with 6 Ba and 4 Mn, and corners with 12 La. Through its 6 H, Mn shares faces with 4 Ba and 4 La.", "The formation energy is relative to bcc Ba, double hcp La, antiferromagnetic δ-Mn (lower in r²SCAN than its usual form) and H₂ molecules.", "No moments survive from a start with parallel spins.", "The band gap is indirect, from Γ to X. The least direct gap lies at X.", "At its size, the gap in r²SCAN is typically 20 to 40% too narrow, by our tests, and can be under half the real one."]}, "run_times": {"relaxation_and_ground_state": ["r²SCAN single point, 3 runs (9 atoms): from 9 s (7×7×7 k-mesh) to 12 s (8×8×8 k-mesh) on 4 vCPUs (Intel Xeon), summing to 31 s.", "r²SCAN relaxation (9 atoms, 6×6×6 k-mesh, 5 steps): 14 s on 4 vCPUs (Intel Xeon).", "r²SCAN single point with band energies, 2 runs (9 atoms, 6×6×6 k-mesh): 9 s (bands at 6 k-points) and 10 s (bands at 46 k-points) on 4 vCPUs (Intel Xeon).", "Together these used 4.3 vCPU-minutes."]}}